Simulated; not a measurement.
{"formula": "La2YPt2AgIn3", "space_group": "Amm2", "property": "optical response and colour of a metal", "method": {"name": "r²SCAN", "program": "dft", "known_error": "In our tests on 21 metals, its reflectance near 633 nm missed the measured one by 4 percentage points in the median, but by 19 to 28 in copper, TiN and AuAl₂, and in an earlier test by 38 in VN."}, "notes": ["The spectrum is that of independent particles, without local fields or spin–orbit coupling. The free electrons' damping isn't calculated, but taken as 0.1 eV. The transitions between bands are smeared by 0.1 eV, and their lifetimes, which would smooth peaks and dips, are left out.", "A reflectance is a flat surface's at normal incidence, and the colour is that of its mirror reflection in daylight. They and ε are means over polarisations. The film is free-standing and has that mean ε, and the sunlight is AM1.5G. The sphere is far smaller than the wavelength, and a value for a range is a mean over photon energy.", "r²SCAN misplaces the f levels of La, so the transitions from or to them are unreliable.", "The lowest plasmon is taken as the first energy at which ε₁ rises through zero with an ε₂ under 2, or under 5 if that zero is sharp. The strongest peak of energy loss can lie far higher. Over 8 eV ε₁ often grazes zero, so the plasmon can be many eV wide, and another zero could have counted. Its energy hasn't been tested against measurement."], "values": {"unscreened_plasma_energy_of_free_electrons_eV": 3.46, "least_unscreened_plasma_energy_over_polarisations_eV": 2.37, "polarisation_of_plasmon_and_onset": "along a", "lowest_plasmon_eV": 12.02, "interband_onset_eV": null, "reflectance_percent": {"450 nm": 48, "550 nm": 51, "633 nm": 56, "650 nm": 59}, "permittivity_at_633_nm": {"ε1": -4.6, "ε2": 17}, "interband_ε2": {"0.5 eV": 40, "0.75 eV": 26, "1 eV": 29, "1.25 eV": 34, "1.5 eV": 33, "2 eV": 16, "3 eV": 13, "5 eV": 6.5}, "plasmonic_quality_−ε1/ε2_at_633_nm": 0.27, "colour_CIELAB": {"L*": 77, "a*": 1, "b*": 3, "C*": 3}, "sunlight_absorbed_by_an_opaque_piece_percent": 42, "daylight_through_a_10_nm_film_percent": 27, "width_of_hyperbolic_range_eV": 0.0, "absorption_of_a_small_sphere_in_water_um2_per_um3": {"400 to 700 nm": 17, "700 to 1350 nm": 4.5}, "mean_interband_ε2_from_800_to_2500_nm": 31}, "structure": {"cell": {"a": 4.035, "b": 13.571, "c": 7.807}, "sites": [["La", "4d", 0, 0.209, 0], ["Y", "2a", 0, 0, 0.3734], ["Pt", "4e", 0.5, 0.163, 0.2911], ["Ag", "2a", 0, 0, 0.7869], ["In", "2b", 0.5, 0, 0.0515], ["In", "4e", 0.5, 0.1253, 0.6578]], "relaxed_in": "r²SCAN", "starting_structure": "a calculated one from the Open Quantum Materials Database"}, "ground_state": {"method": "r²SCAN", "program": "dft", "energy_above_hull_meV_per_atom": 16, "magnetic_order": "none"}, "notes_on_the_results": {"notes": ["The free electrons' plasma energy is 3.46 eV (4.9 along a, 2.5 along b and 2.4 along c). The plasmon is given for light polarised along a, where the crystal conducts best. That polarisation's ε₁ first rises through zero at 2.04 eV, but with an ε₂ of 11 that is too damped to count as a plasmon. The lowest zero that is sharp, or has little loss, is the plasmon at 12.02 eV.", "Up to 8 eV, the mean ε₂ of the transitions between bands has a local peak of 36 at 1.4 eV. For light polarised along a, the ε₂ of the transitions between bands is already over 1 at 0.3 eV, the lowest energy that is looked at, so no onset is given. A clear window, in which it stays under 1 just above the plasmon, is looked for only where the plasmon lies under 5 eV.", "At 633 nm, by axis, ε is −2.2 + 12i along a, −6.1 + 20i along b and −5.5 + 20i along c. Depending on the polarisation, it reflects 49% along a, 60% along b and 60% along c, a contrast of 11 points.", "The absorption of a small sphere of it in water has no strong, clear peak between 0.5 and 5 eV, but rises to 81 μm² per μm³ by 5 eV. The sphere's plasmon needs ε₁ near −3.5 and a small ε₂.", "From 2.56 eV to 3.57 eV, ε₁ is negative for one polarisation and positive for another, and that is the widest of several such stretches. But to count as hyperbolic it has to be larger in size than ε₂ in both, and no such range is 0.05 eV wide. Within that stretch it comes nearest at 3.30 eV, where ε is 2.2 + 12i along a, −1.2 + 11i along b and −2.2 + 12i along c."]}, "run_times": {"this_property": ["r²SCAN single point with independent-particle optics (9 atoms, 288 k-points, 72-point k-mesh for the optics, 165 bands, k·p interpolation between the k-points): 1.9 min on 4 vCPUs (AMD EPYC)."]}}